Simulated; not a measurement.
{"formula": "Ba3FeSn2O9", "space_group": "P-3m1", "property": "Bader charges", "method": {"name": "r²SCAN+U (U = 2.5 eV on Fe), with Bader's analysis of the density", "program": "our DFT code", "known_error": "In our tests on over 100 crystals, our DFT code's and VASP's mean charges of an element differed by 0.01 e in the median, and by about 0.3 e at most, in perchlorates, where our DFT code's match a calculation with all the electrons."}, "notes": ["Sites are numbered by element in the order of the structure's list, and are given only where an element's atoms differ by 0.05 e or more.", "A Bader charge is not an oxidation state: in a salt it's usually smaller, and in an alloy it also counts how the atoms share the space.", "Our own script averages the atoms' charges, and gives any maximum of the density on a bond between two like atoms of a non-metal or metalloid to those atoms.", "Electrons between the atoms, as in an electride, count as an atom's unless the density has a maximum there.", "The values leave out spin–orbit coupling.", "The remaining notes are on the crystal's structure and ground state.", "r²SCAN+U can choose the wrong magnetic order, or give one to a crystal that really has none."], "caution": "The crystal's structure or ground state is in some doubt; see the notes after the results.", "structure": {"cell": {"a": 5.766, "c": 7.081}, "sites": [["Ba", "1a", 0, 0, 0], ["Ba", "2d", "1/3", "2/3", 0.3383], ["Fe", "1b", 0, 0, 0.5], ["Sn", "2d", "1/3", "2/3", 0.8301], ["O", "3e", 0.5, 0, 0], ["O", "6i", 0.1632, 0.8368, 0.6615]], "relaxed_in": "r²SCAN+U (U = 2.5 eV on Fe)", "starting_structure": "a calculated one from the Alexandria database"}, "values": {"mean_charges_e": {"Ba": 1.58, "Fe": 1.97, "Sn": 2.55, "O": -1.31}, "charges_of_unlike_sites_e": {"O1": -1.38, "O2": -1.28}, "mean_basin_volumes_Å3": {"Ba": 21.1, "Fe": 7.2, "Sn": 9.6, "O": 12.7}}, "ground_state": {"method": "r²SCAN+U", "program": "our DFT code", "energy_above_hull_meV_per_atom": 43, "magnetic_order": "ferromagnetic"}, "notes_on_the_results": {"notes": ["The remaining notes are on the crystal's structure and ground state.", "The Fe ions lie on a symmetry axis and, by a rough count from the net moment, may have their d level partly filled, and no run started from a Jahn–Teller distortion that alternates from ion to ion. So r²SCAN+U could have missed a gap that needs such a distortion, or an order of the orbitals or charges.", "The ground state's Fermi level lies about 0.5 eV below a gap of about 1.7 eV, with 1 hole between them for every 15 atoms.", "The crystal comes out as a metal with its U, which suits insulators: a U favours moments, and an order of charges or orbitals that would open a gap can be missed."]}, "run_times": {"this_property": ["Our DFT code, r²SCAN+U single point with Bader charges (15 atoms, 486 k-points, spin-polarised): 27 s on 16 vCPUs (AMD EPYC)."]}}